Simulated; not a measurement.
{"formula": "WMoTe4", "space_group": "Cm", "property": "relaxed structure and formation energy", "method": {"name": "r²SCAN+rVV10", "program": "our DFT code", "known_error": "On layered crystals in our tests, it missed measured formation enthalpies by 0.08 eV per atom and volumes by 1.9% on average. Its competing phases and elements may have used any of our builds. Put on one zero, their energies agreed within 0.13 meV per atom in nine of ten, but about one magnetic run in fifty ended in another state."}, "notes": ["A learned potential took the relaxation's first steps, and DFT finished it. No distortion of lower symmetry was looked for, except any that an order of spins or orbitals brings, so the crystal may be unstable against one.", "The values with spin–orbit coupling rest on a further run, with no atom moved. All the others leave it out. In our tests on six compounds, our DFT code and VASP differed by 0.01 eV per atom on average in the coupling's effect on the formation energy.", "The hull is built from a list of measured and predicted phases of these elements, in the same method. Most of those were relaxed by a learned potential and then loosely by DFT, which in a few left the potential's cell as it was.", "In our tests the cohesive energies of 22 transition metals missed by 0.4 eV per atom on average, and a compound carries its elements' errors in proportion.", "A label such as Te1 counts that element's sites, in the structure's order.", "The formation energy is relative to bcc W, bcc Mo and trigonal Te."], "caution": "Some of these results are doubtful; see the notes after them.", "structure": {"cell": {"a": 14.735, "b": 3.489, "c": 6.302, "beta": 102.84}, "sites": [["W", "2a", 0, 0, 0], ["Mo", "2a", 0.4865, 0, 0.6348], ["Te", "2a", 0.0951, 0, 0.4416], ["Te", "2a", 0.3918, 0, 0.1917], ["Te", "2a", 0.637, 0, 0.9744], ["Te", "2a", 0.8498, 0, 0.6624]], "relaxed_in": "r²SCAN+rVV10", "before_relaxation": {"source": "a calculated one from the Alexandria database", "space_group": "Cm", "cell": {"a": 15.746, "b": 3.488, "c": 6.344, "beta": 102.51}, "sites": [["W", "2a", 0, 0, 0], ["Mo", "2a", 0.4869, 0, 0.634], ["Te", "2a", 0.0896, 0, 0.439], ["Te", "2a", 0.3974, 0, 0.1939], ["Te", "2a", 0.6292, 0, 0.9701], ["Te", "2a", 0.858, 0, 0.6654]]}}, "values": {"formation_energy_eV_per_atom": -0.202, "energy_above_hull_meV_per_atom": 9, "cohesive_energy_eV_per_atom": 4.27, "band_gap_eV": 0.0, "states_at_fermi_level_per_eV_per_atom": 0.18, "unenhanced_sommerfeld_coefficient_mJ_per_K2_per_mol_of_atoms": 0.43, "density_g_per_cm3": 8.31, "volume_Å3_per_atom": 26.32, "magnetic_order": "none", "formation_energy_with_spin_orbit_eV_per_atom": -0.191, "band_gap_with_spin_orbit_eV": 0.0, "states_at_fermi_level_with_spin_orbit_per_eV_per_atom": 0.17, "dimensions_of_bonding": 2, "is_polar": true, "nearest_neighbours_Å": {"Mo–Te": 2.7, "W–Te": 2.7}, "neighbours": {"W": "6 Te at 2.70 to 2.82 Å, 2 Mo at 2.86 Å and 2 W at 3.49 Å [WTe₆ octahedron, angles 77 to 116°]", "Mo": "6 Te at 2.70 to 2.83 Å and 2 W at 2.86 Å [MoTe₆ octahedron, angles 76 to 116°]", "Te1": "2 Mo at 2.82 Å and 1 W at 2.82 Å", "Te2": "2 W at 2.81 Å and 1 Mo at 2.83 Å", "Te3": "2 W at 2.70 Å and 1 Mo at 2.72 Å", "Te4": "2 Mo at 2.70 Å and 1 W at 2.71 Å"}, "shortest_distances_of_other_pairs_Å": {"Mo–Mo": 3.49}, "lowest_mixture_of_other_formulas": [{"formula": "MoTe2", "space_group": "P6_3/mmc", "share_of_atoms": 0.5, "formation_energy_eV_per_atom": -0.306, "structure_is_from": "the Materials Project"}, {"formula": "WTe2", "space_group": "Pmn2_1", "share_of_atoms": 0.5, "formation_energy_eV_per_atom": -0.115, "structure_is_from": "the Materials Project"}], "energy_above_that_mixture_meV_per_atom": 9}, "notes_on_the_results": {"notes": ["The states at the Fermi level are averaged over about 0.1 eV. Its bands overlap so little that this average may be what gives it most of them, so they and the Sommerfeld coefficient are only rough.", "Through its 6 Te, W shares edges with 2 W and 4 Mo. Through its 6 Te, Mo shares edges with 4 W and 2 Mo.", "The strongest bonds, judged by their lengths, form layers, and the shortest contact between those is Te–Te at 4.05 Å.", "Another structure of this formula, one from the Materials Project in space group P-3m1, lies 28 meV per atom above the crystal.", "No lower state came from starting with parallel or opposed spins.", "It has no gap, as the valence and conduction bands overlap, by at least 0.12 eV.", "With spin–orbit coupling it has no gap, as the valence and conduction bands overlap by at least 0.12 eV. Without it there is none, as they overlap by at least 0.12 eV. The two overlaps come from different k-points, so a change in them needn't all be the coupling's.", "Its bands, in r²SCAN+rVV10, touch or overlap only slightly, and that functional can close a real gap."]}, "run_times": {"relaxation_and_ground_state": ["The learned potential PET-MAD, first guess at the structure, which DFT may not use (6 atoms): 11 s on 4 vCPUs (AMD EPYC).", "Our DFT code, r²SCAN+rVV10 single point, 8 runs (6 atoms): from 12 s (60 k-points, spin-polarised) to 26 s (200 k-points, spin-polarised, light settings) on 4 vCPUs (AMD EPYC), summing to 2.4 min.", "Our DFT code, r²SCAN+rVV10 single point, 4 runs (12 atoms, spin-polarised, light settings): from 14 s to 42 s (both of those: 100 k-points) on 16 vCPUs, summing to 1.7 min.", "Our DFT code, r²SCAN+rVV10 relaxation, 2 runs (6 atoms): 25 s (240 k-points, 9 steps) and 39 s (600 k-points, 8 steps) on 16 vCPUs (AMD EPYC).", "Our DFT code, r²SCAN+rVV10 single point with band energies, 2 runs (6 atoms, 336 k-points): 16 s (bands at 404 k-points) and 31 s (bands at 1,259 k-points) on 16 vCPUs (AMD EPYC).", "Our DFT code, r²SCAN+rVV10 single point with band energies, 2 runs (6 atoms, 336 k-points): 27 s (bands at 15 k-points) and 28 s (bands at 20 k-points) on 4 vCPUs (AMD EPYC).", "Our DFT code, r²SCAN+rVV10 single point with density of states (6 atoms, 135 k-points, 1,080-point k-mesh for the density of states): 19 s on 16 vCPUs (AMD EPYC).", "Our DFT code, r²SCAN+rVV10+SOC single point with density of states (6 atoms, 135 k-points, 1,080-point k-mesh for the density of states): 82 s on 16 vCPUs (AMD EPYC).", "Our DFT code, r²SCAN+rVV10+SOC single point with band energies (6 atoms, 135 k-points, bands at 12 k-points): 14 s on 16 vCPUs (AMD EPYC).", "Together these used 1.7 vCPU-hours."]}}